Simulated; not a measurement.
{"molecule": "HfCl2(NMe2)", "what": "The cross section and rate for the ionisation of dichloro(dimethylamido)hafnium by electrons, with its polarisability, in the gas", "formula": "C2H6Cl2HfN", "ligands": {"NMe2": "dimethylamido"}, "about": "Each species is calculated as one molecule in vacuum, in its lowest form found. Molecules are chosen to fill series, and some have never been made.", "series": ["The ions of MCl2(NMe2), in the gas", "The ions of Hf(NMe2)X2, in the gas", "The ions of HfCl2X, in the gas", "The ions of HfClₙ(NMe2), in the gas", "The ions of HfCl₃₋ₙ(NMe2)ₙ, in the gas", "The ions of HfCl2(NMe2)ₙ, in the gas"], "method": {"structure": "The lowest form found of the neutral, a doublet, from starts that the learned potential OrbMol-v2 proposed. It was relaxed in ωB97X-D3(BJ), in PySCF.", "cross_section": "The binary-encounter-Bethe (BEB) model of Kim and Rudd (Phys. Rev. A 50, 3954), a formula with no fitted constant, on the binding and kinetic energies of Hartree–Fock orbitals from PySCF 2.15.1. Those are in def2-TZVP. The level with the largest share (100%) of the orbital that ωB97X-D3(BJ)'s ion lacks is moved to ωB97M-V's vertical ionisation energy, as is any that lies above that, and the others keep Hartree–Fock's energies, which are often too deep. The rates depend strongly on those levels, so they're rougher than the peak. It's the total over all the ions that a collision gives, but leaves out excitation followed by autoionisation. Orbitals of like energies are listed together. Atoms beyond Ne have that basis uncontracted, and SBKJC core potentials, after Huo and Kim (Chem. Phys. Lett. 319, 576). Ionisation from those cores is left out.", "on_G₀W₀'s_levels": "The same sum, on ωB97X-D3(BJ)'s orbitals in that basis, with their binding energies from PySCF's G₀W₀ (density-fitted, by analytic continuation), and with no level moved. Each estimates a band of the photoelectron spectrum, without spin–orbit coupling, though beyond about 20 eV a real band often breaks up into satellites. Levels that DFT puts deeper than 40 eV only keep DFT's energies, and are marked so. A level's make-up is Löwdin's, in the free atoms' orbitals. Each spin has levels of its own, which only roughly stand for the ion's multiplets.", "dipole_and_polarisability": "ωB97M-V without its VV10 term, in PySCF, with all electrons in x2c-TZVPPall and diffuse functions. The polarisability is the electronic part alone, from the dipole in small static fields."}, "checks_against_measurements": ["On 1 measured peak cross section of a transition metal's compound, BEB on Hartree–Fock's levels is off by 0.30 Å² (2.0%), but that is too few to judge. BEB on G₀W₀'s levels is off by 9.7%.", "The rates, and the cross sections away from the peak, aren't checked.", "On 23 measured first photoelectron bands of transition metals' compounds (mostly closed shells), G₀W₀ is off by a mean of 0.25 eV (2.6%) and at most 0.7 eV, which passes the limit of 5% that was set beforehand. Their deeper levels aren't checked.", "On 16 measured polarisabilities (of hydrides, halides, three metallocenes and OsO4), ωB97M-V is off by a mean of 0.31 Å³ (3.6%), which passes the limit of 6% that was set beforehand, as do its trends. It had no case like this one, so this counts as unchecked."], "vertical_ionisation_energy_eV": {"ωB97M-V": 6.99, "PBE0-D3(BJ)": 7.01, "r²SCAN-D4": 7.06, "B2GP-PLYP-D3(BJ)": 6.93, "CCSD(T)": 6.96}, "Hartree–Fock_orbitals_[binding_eV,kinetic_eV,electrons]": [[8.1, 25.2, 1, "moved to the ionisation energy"], [10.0, 37.5, 1], [10.3, 39.7, 1], [12.4, 30.1, 2], [12.6, 22.5, 5], [12.8, 22.1, 1], [13.4, 25.9, 2], [13.5, 33.5, 2], [14.2, 24.2, 2], [14.5, 33.5, 2], [15.2, 27.7, 2], [16.8, 34.0, 2], [17.3, 26.2, 2], [17.7, 29.1, 2], [23.0, 40.4, 2], [26.4, 36.9, 2], [28.9, 15.7, 4], [32.5, 47.2, 2], [44.3, 44.5, 1], [45.6, 42.7, 5], [82.0, 33.1, 2], [306.5, 435.9, 4], [423.2, 601.9, 2]], "BEB_cross_section_Å²": {"8 eV": 0.184, "10 eV": 0.543, "12 eV": 1.05, "15 eV": 2.86, "20 eV": 6.94, "30 eV": 12.5, "50 eV": 16.9, "70 eV": 17.8, "100 eV": 17.2, "200 eV": 13.5, "500 eV": 7.88, "1000 eV": 4.76}, "its_peak": {"eV": 72, "Å²": 17.8}, "BEB_rate_coefficient_for_Maxwellian_electrons_m³_per_s": {"kT = 2 eV": {"value": 7.7e-16, "with_the_methods'_highest_and_lowest_ionisation_energies": [7.5e-16, 7.9e-16]}, "kT = 3 eV": {"value": 4.7e-15, "with_the_methods'_highest_and_lowest_ionisation_energies": [4.6e-15, 4.7e-15]}, "kT = 5 eV": {"value": 2.6e-14, "with_the_methods'_highest_and_lowest_ionisation_energies": [2.6e-14, 2.6e-14]}, "kT = 10 eV": {"value": 1.3e-13, "with_the_methods'_highest_and_lowest_ionisation_energies": [1.3e-13, 1.3e-13]}}, "on_G₀W₀'s_levels": {"G₀W₀_levels_[binding_eV,kinetic_eV,electrons,make-up]": [[7.0, 24.9, 1, "66% Hf 5d, 32% Hf 6s"], [9.3, 39.5, 2, "62% N 2p"], [11.6, 32.4, 2, "60% Cl 3p, 20% N 2p"], [11.9, 22.8, 5, "94% Cl 3p"], [12.0, 22.2, 1, "87% Cl 3p"], [12.5, 26.1, 2, "86% Cl 3p"], [12.5, 32.7, 2, "33% Cl 3p, 23% N 2p"], [13.3, 24.4, 2, "81% Cl 3p"], [13.7, 33.7, 2, "52% C 2p, 32% H 1s"], [14.5, 28.3, 2, "59% C 2p, 38% H 1s"], [15.7, 35.2, 2, "46% C 2p, 29% N 2p"], [16.0, 26.6, 2, "52% C 2p, 25% H 1s"], [16.4, 29.2, 2, "47% C 2p, 22% H 1s"], [20.5, 41.5, 2, "31% H 1s, 23% C 2s"], [23.5, 38.1, 2, "47% C 2s, 31% H 1s"], [24.3, 15.7, 4, "90% Cl 3s"], [27.8, 47.8, 2, "42% N 2s, 26% C 2s"], [41.2, 43.1, 4, "98% Hf 5p", "DFT's"], [41.6, 42.7, 2, "96% Hf 5p", "DFT's"], [73.6, 33.6, 2, "98% Hf 5s", "DFT's"], [280.6, 435.5, 4, "99% C 1s", "DFT's"], [392.3, 601.4, 2, "100% N 1s", "DFT's"]], "BEB_cross_section_Å²": {"8 eV": 0.174, "10 eV": 0.619, "12 eV": 1.27, "15 eV": 3.84, "20 eV": 8.48, "30 eV": 14.6, "50 eV": 19.3, "70 eV": 20.0, "100 eV": 19.2, "200 eV": 15.0, "500 eV": 8.64, "1000 eV": 5.2}, "its_peak": {"eV": 69, "Å²": 20.0}, "BEB_rate_coefficient_for_Maxwellian_electrons_m³_per_s": {"kT = 2 eV": 9.2e-16, "kT = 3 eV": 5.7e-15, "kT = 5 eV": 3.2e-14, "kT = 10 eV": 1.5e-13}, "agreement": "Its first level, at 7.04 eV, is 1% above ωB97M-V's vertical ionisation energy without its spin–orbit shift. Its peak is 13% above that on Hartree–Fock's levels, and its rate at kT = 3 eV is 23% above theirs."}, "in_ωB97M-V": {"dipole_moment_D": 3.03, "mean_polarisability_Å³": 16.3}, "atoms_in_ωB97X-D3(BJ)_Å": "Hf 0.000 0.000 0.000; Cl -1.267 -1.909 0.543; Cl -0.736 2.234 -0.120; C 2.542 -1.627 -0.418; N 1.926 -0.309 -0.407; C 2.862 0.759 -0.722; H 1.806 -2.399 -0.177; H 2.962 -1.856 -1.405; H 3.351 -1.690 0.320; H 3.294 0.621 -1.722; H 2.361 1.730 -0.703; H 3.684 0.788 0.004", "run_times": ["ωB97X-D3(BJ) relaxations of a neutral species, with its vibrations, and its single points in four functionals and with spin–orbit coupling, and its ions at that structure, its Hartree–Fock orbitals and its dipole in small fields, in PySCF (12 atoms): 1,199 s on 8 vCPUs (Intel Xeon).", "ωB97X-D3(BJ) single points of a neutral and its cation, with the neutral's Hartree–Fock orbitals and G0W0 levels, in PySCF (12 atoms): 253 s on 8 vCPUs (AMD EPYC)."]}